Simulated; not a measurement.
{"formula": "MgTi2Sn", "space_group": "P4/mmm", "property": "electric field gradients and quadrupole couplings", "method": {"name": "r²SCAN", "program": "dft", "known_error": "In our tests on 74 crystals, none a known magnet or with a U, 83 quadrupole couplings lay typically 10% from the measured ones, but small ones can be far off, and in four salts with nearly degenerate d orbitals Fe's Mössbauer splittings were mostly 1.6 to 3 times too large."}, "notes": ["The gradients are for atoms at rest. Vzz is the tensor's principal value of largest size. A coupling is the size of eQVzz/h, for the isotope's tabulated quadrupole moment Q (Stone, IAEA, INDC(NDS)-0833, 2021).", "Spin–orbit coupling is left out, which can move the gradients at and beside Sn. In our tests it moved some heavy elements' by next to nothing, and Bi's in Bi₂Se₃ by over half.", "The gradients are those of the magnetic state, whose order, uneven filling of the orbitals or slight distortion can give a site a gradient or an asymmetry that the structure's symmetry forbids. Where it makes a site's atoms differ, the largest is given. An NQR line leaves out the hyperfine field of that order, which would split it.", "The remaining notes are on the crystal's structure and ground state.", "r²SCAN can give a metal moments that are too large, or that the real one lacks, and can choose the wrong order."], "caution": "Some of these results are doubtful; see the notes after them.", "structure": {"cell": {"a": 4.178, "c": 4.378}, "sites": [["Mg", "1a", 0, 0, 0], ["Ti", "2e", 0, 0.5, 0.5], ["Sn", "1c", 0.5, 0.5, 0]], "relaxed_in": "r²SCAN", "starting_structure": "a calculated one from the Alexandria database"}, "values": {"sites": {"Mg": {"Vzz_1e21_V_per_m2": -1.9, "asymmetry": 0.15, "isotope": "25Mg", "quadrupole_coupling_size_MHz": 9.17, "highest_NQR_line_MHz": 2.74}, "Ti": {"Vzz_1e21_V_per_m2": -3.96, "asymmetry": 0.42, "Vzz_axis": "at right angles to c", "isotope": "49Ti", "quadrupole_coupling_size_MHz": 23.7, "highest_NQR_line_MHz": 4.98}, "Sn": {"Vzz_1e21_V_per_m2": -5.64, "asymmetry": 0.64}}}, "ground_state": {"method": "r²SCAN", "program": "dft", "energy_above_hull_meV_per_atom": 87, "magnetic_order": "antiferromagnetic"}, "notes_on_the_results": {"notes": ["At Mg and Sn, a coarser mesh of k-points may change the gradient by up to a quarter, or by 0.04 × 10²¹ V/m² where it is small.", "The remaining notes are on the crystal's structure and ground state.", "In its magnetic order, a distortion strains the crystal by up to 0.5%, which is averaged out in the structure that is given."]}, "run_times": {"this_property": ["r²SCAN single point with electric field gradients, 2 runs (8 atoms, spin-polarised): 1.9 min (1,232 k-points) and 2.0 min (2,600 k-points) on 16 vCPUs (Intel Xeon)."]}}